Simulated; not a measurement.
{"formula": "Na2InVF6", "space_group": "P1", "property": "magnetic ground state among collinear orders", "method": {"name": "r²SCAN+U (U = 1 eV on V)", "program": "dft", "known_error": "On oxides and halides with a U in our tests, it told rightly whether a magnet has a net moment or is an antiferromagnet in 158 of 184, missed measured ordered moments by 0.3 μB on average, and gave an order to 10 of 11 that really have none. Its competing phases and elements may have used any of our builds. Put on one zero, their energies agreed within 0.13 meV per atom in nine of ten, but about one magnetic run in fifty ended in another state."}, "notes": ["The moments are spins alone, and a site's is that within a sphere whose radius is about 0.4 of its atom's shortest bond.", "In our tests on five chlorides and bromides, the gap in r²SCAN with a U was up to 1.5 eV too narrow. We have tested no fluoride, whose gap may be several eV too narrow."], "caution": "Some of these results are doubtful; see the notes after them.", "values": {"magnetic_order": "ferromagnetic", "kind_of_order_is_decided_in_this_method": false, "net_moment_μB_per_formula_unit": 2.0, "magnetisation_T": 0.15, "site_moments_μB": {"V": 1.53}, "list_of_orders": [{"order": "parallel spins", "energy_meV_per_magnetic_atom": 0}, {"order": "spins opposed in 2/3 of the V–V pairs at 5.73 Å, none at 6.25 Å and all at 6.27 Å", "energy_meV_per_magnetic_atom": 0.1}, {"order": "spins opposed in 2/3 of the V–V pairs at 5.73 Å, all at 6.25 Å and half at 6.27 Å", "energy_meV_per_magnetic_atom": 0.1}, {"order": "spins opposed in 2/3 of the V–V pairs at 5.73 Å, none at 6.25 Å and half at 6.27 Å", "energy_meV_per_magnetic_atom": 0.1}]}, "structure": {"cell": {"a": 5.734, "b": 5.725, "c": 6.25, "alpha": 63.01, "beta": 62.98, "gamma": 59.99}, "sites": [["Na", "1a", 0, 0, 0], ["Na", "1a", 0.4736, 0.476, 0.5838], ["In", "1a", 0.2104, 0.213, 0.3706], ["V", "1a", 0.6741, 0.6726, 0.9846], ["F", "1a", 0.0368, 0.7136, 0.7967], ["F", "1a", 0.3065, 0.6419, 0.2108], ["F", "1a", 0.4534, 0.0404, 0.8113], ["F", "1a", 0.6499, 0.8307, 0.2191], ["F", "1a", 0.7236, 0.4573, 0.7915], ["F", "1a", 0.8324, 0.3081, 0.218]], "relaxed_in": "r²SCAN+U (U = 1 eV on V)", "starting_structure": "a calculated one from the Alexandria database"}, "ground_state": {"method": "r²SCAN+U", "program": "dft", "energy_above_hull_meV_per_atom": 72}, "notes_on_the_results": {"notes": ["By their coarse meshes of k-points, the list's energies can be several meV off.", "The lowest orders that were compared lie within 1 meV per magnetic atom of each other, so in this method the crystal would order only below about 10 K, if at all, unless other pairs of spins couple more strongly.", "The magnetic order is undecided, since the lowest states are too close to rank with confidence. One of them has opposed spins and no net moment, and the values are for another.", "This is the lowest state found from nine collinear starts. The list's distances and energies, per V, are from rougher runs with fewer k-points, on the structure relaxed from parallel spins. With the full k-points, and relaxed only where that promised a gain, the best other state lies 0.1 meV per V higher. The gap depends on the order: in r²SCAN+U and on the same k-points, another state, with opposed spins and no net moment, has a gap that is 0.10 eV wider. The list leaves out further states, from +0.1 up.", "The electrons with a U may settle in several states, and this is the lowest that a search found in this cell."]}}